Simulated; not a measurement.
{"formula": "Pb2Sb2O7", "space_group": "Ima2", "property": "spin–orbit splittings at the band edges", "method": {"name": "r²SCAN with spin–orbit coupling", "program": "dft", "known_error": "In our tests on 11 semiconductors with no atom heavier than tellurium, r²SCAN's split-off energies were typically 5% under the measured ones (in Carrier and Wei, arXiv:cond-mat/0403409), while its gaps are usually too narrow, and its spin splittings have had only one test against measurement (Sakano et al., arXiv:1205.3005)."}, "notes": ["The bands, and so the gap, were made self-consistent with spin–orbit coupling, with no atom moved.", "Coordinates of k are in the reciprocal axes of the conventional cell.", "The remaining notes are on the crystal's structure and ground state.", "The gap in r²SCAN is typically 20 to 30% too narrow, by our tests."], "values": {"r²SCAN_gap_without_the_coupling_eV": 2.42, "r²SCAN_gap_with_the_coupling_eV": 2.36, "valence_top_at": "near k = (0, 0, 0.25)", "conduction_bottom_at": "near k = (0, 0.33, 0)", "valence_spin_splitting_meV": 0, "conduction_spin_splitting_meV": 34}, "structure": {"cell": {"a": 10.47, "b": 7.903, "c": 7.505}, "sites": [["Pb", "4a", 0, 0, 0], ["Pb", "4b", 0.25, 0.2072, 0.2797], ["Sb", "4a", 0, 0, 0.5134], ["Sb", "4b", 0.25, 0.7477, 0.2613], ["O", "4b", 0.25, 0.6587, 0.5122], ["O", "8c", 0.0891, 0.2136, 0.5063], ["O", "8c", 0.1159, 0.577, 0.2132], ["O", "8c", 0.1215, 0.572, 0.8142]], "relaxed_in": "r²SCAN", "starting_structure": "a calculated one from the Materials Project"}, "ground_state": {"method": "r²SCAN", "program": "dft", "energy_above_hull_meV_per_atom": 4, "magnetic_order": "none"}, "notes_on_the_results": {"notes": ["Without the coupling, neither edge is a threefold level that lies clear of the other bands, so no split-off energy is given.", "Spins at the valence edge: the band's two branches lie within 1 meV of each other. The edge is a valley away from the k-points at which time reversal makes them meet, so it has no linear coefficient.", "Spins at the conduction edge: the band's two branches lie 34 meV apart, with their spins along [1 0 0]. The edge is a valley away from the k-points at which time reversal makes them meet, so it has no linear coefficient. Of such points the band comes nearest to the edge at Γ, 170 meV higher, near which its branches part by 2αk, with α of 0.13 eV Å along [0 1 0] and next to nothing across it."]}, "run_times": {"this_property": ["r²SCAN+SOC single point with band energies (22 atoms, 3×3×3 k-mesh, with a search for the band edges over many further k-points): 61 s on 16 vCPUs (AMD EPYC)."]}}